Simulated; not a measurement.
{"formula": "LaNiRhSnSb", "space_group": "P4/nmm", "property": "Mössbauer parameters", "of": {"nucleus": "119Sn"}, "method": {"name": "r²SCAN", "program": "dft", "known_error": "In our tests its isomer shifts missed 27 measured ones by 0.12 mm/s on average, and its splittings were typically a quarter off, and too large for tin(II)."}, "notes": ["The parameters are for atoms at rest. Velocities are for the γ ray of 23.87 keV. The splitting has the sign of eQVzz, for the excited level's tabulated quadrupole moment Q of −132 mb (Stone, IAEA, INDC(NDS)-0833, 2021).", "The isomer shift is against CaSnO₃ or SnO₂, from the density at the nucleus by a straight line that is fitted to the measured shifts of 27 sites. How well it ranks similar crystals hasn't been tested.", "Spin–orbit coupling is left out, which can move the gradients at and beside Sn and Sb. In our tests it moved some heavy elements' by next to nothing, and Bi's in Bi₂Se₃ by over half."], "structure": {"origin_choice": 2, "cell": {"a": 4.537, "c": 10.186}, "sites": [["La", "2c", 0.25, 0.25, 0.2474], ["Ni", "2c", 0.25, 0.25, 0.6131], ["Rh", "2a", 0.75, 0.25, 0], ["Sn", "2c", 0.25, 0.25, 0.8634], ["Sb", "2b", 0.75, 0.25, 0.5]], "relaxed_in": "r²SCAN", "starting_structure": "a calculated one from the Open Quantum Materials Database"}, "values": {"sites": {"Sn": {"isomer_shift_mm_per_s": 1.67, "quadrupole_splitting_mm_per_s": 0.28, "Vzz_1e21_V_per_m2": -3.33, "asymmetry": 0, "Vzz_axis": "along c (towards a neighbouring Ni)"}}}, "ground_state": {"method": "r²SCAN", "program": "dft", "energy_above_hull_meV_per_atom": 67, "magnetic_order": "none"}, "notes_on_the_results": {"notes": ["By Löwdin's projections, Sn's valence shell holds 1.36 s and 2.89 p electrons, of which the p orbital along the axis of Vzz holds 1.00 electrons, and the two across it 0.95 each on average. These counts move charge from anions to cations, so they compare only between sites with like neighbours, and to about 0.03 electron. In our tests an imbalance of under 0.2 electron followed the gradient poorly. In a few test crystals an s electron was worth about +3.6 mm/s of shift, and a p electron −0.4."]}, "run_times": {"this_property": ["r²SCAN single point with electric field gradients, 2 runs (10 atoms): 9 s (968 k-points) and 46 s (1,960 k-points) on 16 vCPUs.", "r²SCAN single point (10 atoms, 432 k-points): 1.7 min on 4 vCPUs (Intel Xeon).", "Together these used 21 vCPU-minutes."]}}